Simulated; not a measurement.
{"formula": "Li3NbO4", "space_group": "I-43m", "property": "piezoelectric response", "method": {"name": "r²SCAN, from the Berry phases and stresses of strained cells, the Born charges and the vibrations at Γ, at 0 K", "program": "dft", "known_error": "In our tests of r²SCAN on three crystals like wurtzite, d₃₃ was 2 to 20% from the measured one, and a soft crystal's coefficients, or those whose electrons' and atoms' parts largely cancel, can be much further off."}, "notes": ["The coefficients are the independent ones of one domain, in Voigt's notation, with x along a and y in the plane of a and b. e is for a held strain, and d for a free crystal.", "The remaining notes are on the crystal's structure and ground state.", "In a wide-gap oxide of Ti, V, Nb, Ta, Mo or W, the gap in r²SCAN is typically 0 to 15% below the measured edge of absorption, by our tests."], "caution": "Some of these results are doubtful; see the notes after them.", "structure": {"cell": {"a": 8.397}, "sites": [["Li", "24g", 0.121, 0.121, 0.3938], ["Nb", "8c", 0.3594, 0.3594, 0.3594], ["O", "8c", 0.1134, 0.1134, 0.1134], ["O", "24g", 0.1229, 0.1229, 0.6373]], "relaxed_in": "r²SCAN", "starting_structure": "a measured one from the Crystallography Open Database"}, "values": {"largest_longitudinal_e_C_per_m2": 0.06, "largest_longitudinal_d_pC_per_N": 0.3, "largest_shear_d_pC_per_N": 0.5, "size_of_hydrostatic_d_pC_per_N": 0.0, "largest_longitudinal_g_mV_m_per_N": 2.0, "largest_thickness_coupling_k2_percent": 0.0, "largest_shear_thickness_coupling_k2_percent": 0.0, "largest_clamped_film_e31f_C_per_m2": 0.05, "largest_harvesting_figure_GPa": 0.0, "e_C_per_m2": {"e14": -0.05}, "d_pC_per_N": {"d14": -0.5}, "elastic_constants_GPa": {"C11": 156, "C12": 78.5, "C44": 90.4}}, "ground_state": {"method": "r²SCAN", "program": "dft", "energy_above_hull_meV_per_atom": 0, "magnetic_order": "none"}, "notes_on_the_results": {"notes": ["The longitudinal e is largest in size along [111], at −0.06 C/m². Of that, −0.03 comes from the electrons with the atoms held, and −0.03 from the atoms' shifts.", "A plate's most nearly longitudinal thickness vibration has a coupling k² of under 0.1%, however the plate is cut. A shear thickness vibration's k² is under 0.1% in any cut.", "In a film that its substrate holds in the plane, the transverse coefficient e₃₁,f, which is the charge on its faces for a stretch in the plane, is up to 0.05 C/m² in size, with the film's normal along [001]. The harvesting figure e₃₁,f²/ε is under 0.1 GPa.", "In size, the largest longitudinal d is 0.3 pC/N, along [111]. The largest voltage coefficient g of a plate with electrodes on its faces, which is d over the free crystal's permittivity, both along its normal, is 2.0 mV m/N, along [111]. The largest shear coefficient of any cut is 0.5 pC/N in size, with the field along [001], and the shear in the plane normal to the field. The crystal isn't polar, so an equal pressure on all sides gives no polarisation.", "No total e here reaches 0.1 C/m², and two programs' values can differ by 0.02 C/m², so e and the figures that follow from it are rough."]}, "run_times": {"this_property": ["r²SCAN DFPT Γ-point phonons, permittivity and Born charges with their ground state (32 atoms, 32 k-points): 5.3 min on 16 vCPUs (Intel Xeon).", "r²SCAN single point with Berry-phase polarisation, 3 runs (32 atoms, 4×4×4 k-mesh): 37 to 57 s each on 4 vCPUs (AMD EPYC), summing to 2.5 min.", "Together these used 96 vCPU-minutes."]}}